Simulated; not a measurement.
{"formula": "B4PoO8", "space_group": "C2/c", "property": "spin–orbit splittings at the band edges", "method": {"name": "r²SCAN with spin–orbit coupling", "program": "dft", "known_error": "In our tests on 11 semiconductors with no atom heavier than tellurium, r²SCAN's split-off energies were typically 5% under the measured ones (in Carrier and Wei, arXiv:cond-mat/0403409), while its gaps are usually too narrow, and its spin splittings have had only one test against measurement (Sakano et al., arXiv:1205.3005)."}, "notes": ["The bands, and so the gap, were made self-consistent with spin–orbit coupling, with no atom moved.", "The crystal has an inversion, which with time reversal keeps every level twofold, so no band's spins are split.", "Coordinates of k are in the reciprocal axes of the conventional cell.", "The remaining notes are on the crystal's structure and ground state.", "Nearly all the compounds of Po from which the hull is built are copies of like elements' compounds, so a missing competing phase is likelier than usual.", "Without spin–orbit coupling, the gap in r²SCAN of a compound of Pb, Bi or Po can be far wider than the real one, as it is in PbTe and Bi₂Te₃.", "With spin–orbit coupling a gap in r²SCAN is usually too narrow, so it needn't be nearer the real one than the gap without."], "structure": {"cell": {"a": 15.864, "b": 4.24, "c": 7.359, "beta": 114.6}, "sites": [["B", "8f", 0.1406, 0.1828, 0.4933], ["B", "8f", 0.1956, 0.3036, 0.202], ["Po", "4e", 0, 0.5974, 0.25], ["O", "8f", 0.0506, 0.2717, 0.487], ["O", "8f", 0.1325, 0.3068, 0.3006], ["O", "8f", 0.1564, 0.1484, 0.0127], ["O", "8f", 0.2161, 0.3546, 0.667]], "relaxed_in": "r²SCAN", "starting_structure": "a guess, made by putting other elements into another crystal's structure, with its cell estimated from like compounds, by learned potentials and a fit to DFT's volumes"}, "values": {"r²SCAN_gap_without_the_coupling_eV": 4.38, "r²SCAN_gap_with_the_coupling_eV": 3.4, "valence_top_at": "zone-boundary point k = (1, 0, 0)", "conduction_bottom_at": "zone-boundary point k = (1, 0, 0)", "valence_spin_splitting_meV": 0, "valence_spin_splitting_coefficient_α_eV_Å": 0, "conduction_spin_splitting_meV": 0, "conduction_spin_splitting_coefficient_α_eV_Å": 0}, "ground_state": {"method": "r²SCAN", "program": "dft", "energy_above_hull_meV_per_atom": 0, "magnetic_order": "none"}, "notes_on_the_results": {"notes": ["Without the coupling, neither edge is a threefold level that lies clear of the other bands, so no split-off energy is given."]}, "run_times": {"this_property": ["r²SCAN+SOC single point with band energies (26 atoms, 48 k-points, with a search for the band edges over many further k-points): 2.7 min on 16 vCPUs (AMD EPYC)."]}}